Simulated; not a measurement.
{"series": "The ions of PtMeₙ, in the gas", "what_changes": "the number of Me ligands, n", "about": "These values are gathered from the members' own records, and the series may have further members that aren't given here. A pair of members is compared in the methods that have both. The methods disagree on it if two put it in opposite orders, each by more than any stated margin, and it's otherwise too close to tell if one is within that margin. Signs are counted likewise. A percentage is null where the mean size is within the margin. Agreement between methods doesn't show that they're right.", "quantities": [{"quantity": "the vertical ionisation energy, in eV", "methods_and_checks": ["Single points in PySCF, in a triple-zeta basis with diffuse functions (quadruple zeta for CCSD(T)), on ωB97X-D3(BJ) structures, with a shared spin–orbit shift and, unless the value is vertical, zero-point energy. A member may never have been made. The check that follows covers only the members that are marked as within it. On 24 measured vertical ionisation energies of transition metals' compounds (d⁰ and d¹⁰ halides and oxides, metallocenes and two carbonyls), ωB97M-V is off by a mean of 0.22 eV (2.3%), which passes the limit of 5% that was set beforehand, as do its trends."], "members": [{"member": "PtMe", "note": "In ωB97M-V, PtMe⁺ at the neutral's structure is a mixture of spins (⟨S²⟩ is 0.35, against 0.00 for a pure singlet), and no energy is corrected for that.", "ωB97M-V": 8.82, "PBE0-D3(BJ)": 8.92, "r²SCAN-D4": 8.93, "B2GP-PLYP-D3(BJ)": 8.97, "CCSD(T)": 8.92}, {"member": "PtMe2", "ωB97M-V": 8.32, "PBE0-D3(BJ)": 8.33, "r²SCAN-D4": 8.38, "B2GP-PLYP-D3(BJ)": 8.47, "CCSD(T)": 8.5}, {"member": "PtMe3", "ωB97M-V": 7.55, "PBE0-D3(BJ)": 7.47, "r²SCAN-D4": 7.37, "B2GP-PLYP-D3(BJ)": 7.34, "CCSD(T)": 7.38}], "agreement": {"margin": 0.05, "all methods": {"on_each_member's_sign": {"agree": 3, "disagree": 0}, "on_each_pair's_order": {"agree": 3, "disagree": 0}}, "PBE0-D3(BJ) against ωB97M-V": {"on_each_member's_sign": {"agree": 3, "disagree": 0}, "on_each_pair's_order": {"agree": 3, "disagree": 0}, "mean_difference": 0.01, "mean_absolute_difference_as_percent_of_the_mean_size": 0.8, "mean_absolute_difference_in_changes_between_members_as_percent_of_their_mean_size": 14.2}, "r²SCAN-D4 against ωB97M-V": {"on_each_member's_sign": {"agree": 3, "disagree": 0}, "on_each_pair's_order": {"agree": 3, "disagree": 0}, "mean_difference": -0.00333, "mean_absolute_difference_as_percent_of_the_mean_size": 1.4, "mean_absolute_difference_in_changes_between_members_as_percent_of_their_mean_size": 22.8}, "B2GP-PLYP-D3(BJ) against ωB97M-V": {"on_each_member's_sign": {"agree": 3, "disagree": 0}, "on_each_pair's_order": {"agree": 3, "disagree": 0}, "mean_difference": 0.03, "mean_absolute_difference_as_percent_of_the_mean_size": 2.1, "mean_absolute_difference_in_changes_between_members_as_percent_of_their_mean_size": 28.3}, "CCSD(T) against ωB97M-V": {"on_each_member's_sign": {"agree": 3, "disagree": 0}, "on_each_pair's_order": {"agree": 3, "disagree": 0}, "mean_difference": 0.0367, "mean_absolute_difference_as_percent_of_the_mean_size": 1.8, "mean_absolute_difference_in_changes_between_members_as_percent_of_their_mean_size": 27.6}}}, {"quantity": "the adiabatic ionisation energy, in eV", "methods_and_checks": ["Single points in PySCF, in a triple-zeta basis with diffuse functions (quadruple zeta for CCSD(T)), on ωB97X-D3(BJ) structures, with a shared spin–orbit shift and, unless the value is vertical, zero-point energy. A member may never have been made. Each ion has the lowest form that any start reached. Other isomers weren't searched for, and may lie lower. The check that follows covers only the members that are marked as within it. On 23 measured adiabatic ionisation energies of transition metals' compounds (small oxides, carbonyls, Cp compounds and three monofluorides), ωB97M-V is off by a mean of 0.22 eV (2.9%), which passes the limit of 5% that was set beforehand, as do its trends."], "members": [{"member": "PtMe", "note": "In ωB97M-V, PtMe⁺ is a mixture of spins (⟨S²⟩ is 0.34, against 0.00 for a pure singlet), and no energy is corrected for that. The run of PtMe⁺ with spin–orbit coupling didn't converge in its own spin, so its values lack that shift.", "ωB97M-V": 8.7, "PBE0-D3(BJ)": 8.8, "r²SCAN-D4": 8.8, "B2GP-PLYP-D3(BJ)": 8.84, "CCSD(T)": 8.79}, {"member": "PtMe2", "ωB97M-V": 8.29, "PBE0-D3(BJ)": 8.31, "r²SCAN-D4": 8.35, "B2GP-PLYP-D3(BJ)": 8.43, "CCSD(T)": 8.46}, {"member": "PtMe3", "ωB97M-V": 6.58, "PBE0-D3(BJ)": 6.51, "r²SCAN-D4": 6.5, "B2GP-PLYP-D3(BJ)": 6.41, "CCSD(T)": 6.49}], "agreement": {"margin": 0.05, "all methods": {"on_each_member's_sign": {"agree": 3, "disagree": 0}, "on_each_pair's_order": {"agree": 3, "disagree": 0}}, "PBE0-D3(BJ) against ωB97M-V": {"on_each_member's_sign": {"agree": 3, "disagree": 0}, "on_each_pair's_order": {"agree": 3, "disagree": 0}, "mean_difference": 0.0167, "mean_absolute_difference_as_percent_of_the_mean_size": 0.8, "mean_absolute_difference_in_changes_between_members_as_percent_of_their_mean_size": 8.0}, "r²SCAN-D4 against ωB97M-V": {"on_each_member's_sign": {"agree": 3, "disagree": 0}, "on_each_pair's_order": {"agree": 3, "disagree": 0}, "mean_difference": 0.0267, "mean_absolute_difference_as_percent_of_the_mean_size": 1.0, "mean_absolute_difference_in_changes_between_members_as_percent_of_their_mean_size": 8.5}, "B2GP-PLYP-D3(BJ) against ωB97M-V": {"on_each_member's_sign": {"agree": 3, "disagree": 0}, "on_each_pair's_order": {"agree": 3, "disagree": 0}, "mean_difference": 0.0367, "mean_absolute_difference_as_percent_of_the_mean_size": 1.9, "mean_absolute_difference_in_changes_between_members_as_percent_of_their_mean_size": 14.6}, "CCSD(T) against ωB97M-V": {"on_each_member's_sign": {"agree": 3, "disagree": 0}, "on_each_pair's_order": {"agree": 3, "disagree": 0}, "mean_difference": 0.0567, "mean_absolute_difference_as_percent_of_the_mean_size": 1.5, "mean_absolute_difference_in_changes_between_members_as_percent_of_their_mean_size": 12.3}}}, {"quantity": "the adiabatic electron affinity, in eV", "methods_and_checks": ["Single points in PySCF, in a triple-zeta basis with diffuse functions (quadruple zeta for CCSD(T)), on ωB97X-D3(BJ) structures, with a shared spin–orbit shift and, unless the value is vertical, zero-point energy. A member may never have been made. Each ion has the lowest form that any start reached. Other isomers weren't searched for, and may lie lower. The check that follows covers only the members that are marked as within it. On 36 measured adiabatic electron affinities of transition metals' compounds (mostly oxides and carbonyls, with only two halides), ωB97M-V is off by a mean of 0.20 eV (9.8%), which passes the limit of 12% that was set beforehand, as do its trends."], "members": [{"member": "PtMe", "note": "ωB97M-V is 0.45 eV from CCSD(T) for this value, so the main value is unsure. The spin–orbit shift, which is only rough for a transition metal's ions, is 0.36 eV for this value.", "ωB97M-V": 1.21, "PBE0-D3(BJ)": 1.39, "r²SCAN-D4": 1.62, "B2GP-PLYP-D3(BJ)": 1.58, "CCSD(T)": 1.66}, {"member": "PtMe2", "ωB97M-V": 0.95, "PBE0-D3(BJ)": 0.86, "r²SCAN-D4": 0.86, "B2GP-PLYP-D3(BJ)": 0.78, "CCSD(T)": 0.91}, {"member": "PtMe3", "ωB97M-V": 2.0, "PBE0-D3(BJ)": 1.85, "r²SCAN-D4": 1.75, "B2GP-PLYP-D3(BJ)": 1.97, "CCSD(T)": 2.11}], "agreement": {"margin": 0.05, "all methods": {"on_each_member's_sign": {"agree": 3, "disagree": 0}, "on_each_pair's_order": {"agree": 3, "disagree": 0}}, "PBE0-D3(BJ) against ωB97M-V": {"on_each_member's_sign": {"agree": 3, "disagree": 0}, "on_each_pair's_order": {"agree": 3, "disagree": 0}, "mean_difference": -0.02, "mean_absolute_difference_as_percent_of_the_mean_size": 10.1, "mean_absolute_difference_in_changes_between_members_as_percent_of_their_mean_size": 31.4}, "r²SCAN-D4 against ωB97M-V": {"on_each_member's_sign": {"agree": 3, "disagree": 0}, "on_each_pair's_order": {"agree": 3, "disagree": 0}, "mean_difference": 0.0233, "mean_absolute_difference_as_percent_of_the_mean_size": 18.0, "mean_absolute_difference_in_changes_between_members_as_percent_of_their_mean_size": 62.9}, "B2GP-PLYP-D3(BJ) against ωB97M-V": {"on_each_member's_sign": {"agree": 3, "disagree": 0}, "on_each_pair's_order": {"agree": 3, "disagree": 0}, "mean_difference": 0.0567, "mean_absolute_difference_as_percent_of_the_mean_size": 13.7, "mean_absolute_difference_in_changes_between_members_as_percent_of_their_mean_size": 51.4}, "CCSD(T) against ωB97M-V": {"on_each_member's_sign": {"agree": 3, "disagree": 0}, "on_each_pair's_order": {"agree": 3, "disagree": 0}, "mean_difference": 0.173, "mean_absolute_difference_as_percent_of_the_mean_size": 14.4, "mean_absolute_difference_in_changes_between_members_as_percent_of_their_mean_size": 46.7}}}, {"quantity": "the peak of the total cross section for ionisation by electrons, in Å²", "methods_and_checks": ["The binary-encounter-Bethe (BEB) model, on PySCF's Hartree–Fock orbitals with its threshold moved to DFT's ionisation energy, or on G₀W₀'s levels from ωB97X-D3(BJ). Both have core potentials beyond Ne. On 1 measured peak cross section of a transition metal's compound, BEB on Hartree–Fock's levels is off by 0.30 Å² (2.0%), but that is too few to judge."], "members": [{"member": "PtMe", "BEB on Hartree–Fock's levels": 10.0, "BEB on G₀W₀'s levels": 11.9}, {"member": "PtMe2", "BEB on Hartree–Fock's levels": 12.9, "BEB on G₀W₀'s levels": 15.0}, {"member": "PtMe3", "BEB on Hartree–Fock's levels": 15.2, "BEB on G₀W₀'s levels": 18.0}], "agreement": {"BEB on G₀W₀'s levels against BEB on Hartree–Fock's levels": {"on_each_member's_sign": {"agree": 3, "disagree": 0}, "on_each_pair's_order": {"agree": 3, "disagree": 0}, "mean_difference": 2.27, "mean_absolute_difference_as_percent_of_the_mean_size": 17.8, "mean_absolute_difference_in_changes_between_members_as_percent_of_their_mean_size": 17.3}}}, {"quantity": "the mean static electronic polarisability, in Å³", "methods_and_checks": ["ωB97M-V without its VV10 term, in PySCF, with all electrons in x2c-TZVPPall and diffuse functions. The polarisability is the electronic part alone, from the dipole in small static fields. The check that follows covers only the members that are marked as within it. On 16 measured polarisabilities (of hydrides, halides, three metallocenes and OsO4), ωB97M-V is off by a mean of 0.31 Å³ (3.6%), which passes the limit of 6% that was set beforehand, as do its trends."], "members": [{"member": "PtMe", "ωB97M-V": 7.64}, {"member": "PtMe2", "ωB97M-V": 10.1}, {"member": "PtMe3", "ωB97M-V": 12.7}]}]}